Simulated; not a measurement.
{"formula": "AgZn2", "space_group": "Fd-3m", "property": "electric field gradients and quadrupole couplings", "method": {"name": "r²SCAN", "program": "dft", "known_error": "In our tests on 74 crystals, 83 quadrupole couplings of various elements lay typically 10% from the measured ones, and within 25% four times in five, though small ones can be far off."}, "notes": ["The gradients are for atoms at rest. Vzz is the tensor's principal value of largest size. A coupling is the size of eQVzz/h, for the isotope's tabulated quadrupole moment Q (Stone, IAEA, INDC(NDS)-0833, 2021)."], "caution": "Some of these results are doubtful; see the notes after them.", "values": {"sites": {"Ag": {"Vzz_1e21_V_per_m2": 0.0}, "Zn": {"Vzz_1e21_V_per_m2": -3.89, "asymmetry": 0.0, "Vzz_axis": "along ⟨111⟩", "isotope": "67Zn", "quadrupole_coupling_size_MHz": 11.5, "highest_NQR_line_MHz": 3.44}}}, "structure": {"origin_choice": 2, "cell": {"a": 7.11}, "sites": [["Ag", "8a", 0.125, 0.125, 0.125], ["Zn", "16d", 0.5, 0.5, 0.5]], "relaxed_in": "r²SCAN", "starting_structure": "a calculated one from the Open Quantum Materials Database"}, "ground_state": {"method": "r²SCAN", "program": "dft", "energy_above_hull_meV_per_atom": 0, "magnetic_order": "none"}, "notes_on_the_results": {"notes": ["At Zn, a coarser mesh of k-points changes the gradient by 5%.", "Among the atoms of Zn, Vzz lies along 4 different directions."]}, "run_times": {"this_property": ["r²SCAN single point with electric field gradients, 2 runs (6 atoms): 9 s (13×13×13 k-mesh) and 13 s (16×16×16 k-mesh) on 4 vCPUs (AMD EPYC)."]}}